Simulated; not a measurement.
{"formula": "CaAl12O19", "space_group": "P6_3/mmc", "property": "shifts of the vibrations at Γ with pressure", "method": {"name": "harmonic modes at Γ, from force constants by perturbation theory in r²SCAN, in cells with 2% less and more volume, with the shape and atoms relaxed", "program": "The DFT code, with our own scripts for the modes and their slopes", "known_error": "In our tests on 14 insulators without moments, half of 62 measured slopes, all under 10 cm⁻¹ per GPa, were met within 0.4, and nine in ten within 1.1."}, "notes": ["A Grüneisen parameter is −d ln ν/d ln V, and a slope is that times the frequency over the bulk modulus, both at zero pressure and 0 K.", "A line whose frequency is imaginary or zero is given no shift.", "In our tests, two codes' Grüneisen parameters differed by up to 0.15 for lines above 170 cm⁻¹, and mostly by up to 0.4 for those from 90 to 150, and none under 90 was compared. For a line near 90 cm⁻¹ that pressure softens fast, they were −5.9 and −4.4.", "Polar modes are taken at their transverse frequencies.", "A negative frequency is an imaginary one.", "The remaining notes are on the crystal's structure and ground state.", "The gap in r²SCAN is typically 20 to 30% too narrow, by our tests."], "caution": "Some of these results are doubtful; see the notes after them.", "structure": {"cell": {"a": 5.562, "c": 21.819}, "sites": [["Ca", "2c", "1/3", "2/3", 0.25], ["Al", "2a", 0, 0, 0], ["Al", "2b", 0, 0, 0.25], ["Al", "4f", "1/3", "2/3", 0.5283], ["Al", "4f", "1/3", "2/3", 0.6912], ["Al", "12k", 0.1683, 0.3366, 0.1095], ["O", "4e", 0, 0, 0.1501], ["O", "4f", "1/3", "2/3", 0.0546], ["O", "6h", 0.8184, 0.6368, 0.25], ["O", "12k", 0.155, 0.31, 0.5523], ["O", "12k", 0.4966, 0.9932, 0.1494]], "relaxed_in": "r²SCAN", "starting_structure": "a calculated one from the Materials Project"}, "values": {"highest_mode_slope_cm-1_per_GPa": null, "highest_mode_gruneisen_parameter": null, "least_gruneisen_parameter_of_modes_from_50_cm-1": null, "modes": [{"frequency_cm-1": -89, "symmetry": "A2u", "allowed_in": "infrared", "gruneisen_parameter": null, "slope_cm-1_per_GPa": null, "kinetic_energy_and_motion": "Al 79%"}, {"frequency_cm-1": -65, "symmetry": "B1g", "allowed_in": "neither Raman nor infrared", "gruneisen_parameter": null, "slope_cm-1_per_GPa": null, "kinetic_energy_and_motion": "Al 61%, Ca 33%"}, {"frequency_cm-1": 72, "symmetry": "E2u", "allowed_in": "neither Raman nor infrared", "gruneisen_parameter": null, "slope_cm-1_per_GPa": null, "kinetic_energy_and_motion": "Al 50%, O 50%"}, {"frequency_cm-1": 78, "symmetry": "E2g", "allowed_in": "Raman", "gruneisen_parameter": null, "slope_cm-1_per_GPa": null, "kinetic_energy_and_motion": "Ca 78%"}, {"frequency_cm-1": 86, "symmetry": "E1u", "allowed_in": "infrared", "gruneisen_parameter": null, "slope_cm-1_per_GPa": null, "kinetic_energy_and_motion": "Ca 89%"}, {"frequency_cm-1": 102, "symmetry": "E2g", "allowed_in": "Raman", "gruneisen_parameter": null, "slope_cm-1_per_GPa": null, "kinetic_energy_and_motion": "O 45%, Al 38%, Ca 17%"}, {"frequency_cm-1": 135, "symmetry": "E1g", "allowed_in": "Raman", "gruneisen_parameter": null, "slope_cm-1_per_GPa": null, "kinetic_energy_and_motion": "O 51%, Al 49%"}, {"frequency_cm-1": 137, "symmetry": "B2u", "allowed_in": "neither Raman nor infrared", "gruneisen_parameter": null, "slope_cm-1_per_GPa": null, "kinetic_energy_and_motion": "Al 52%, O 48%"}, {"frequency_cm-1": 142, "symmetry": "A2g", "allowed_in": "neither Raman nor infrared", "gruneisen_parameter": null, "slope_cm-1_per_GPa": null, "kinetic_energy_and_motion": "O 90%"}, {"frequency_cm-1": 143, "symmetry": "A2u", "allowed_in": "infrared", "gruneisen_parameter": null, "slope_cm-1_per_GPa": null, "kinetic_energy_and_motion": "Ca 76%"}, {"frequency_cm-1": 144, "symmetry": "B1u", "allowed_in": "neither Raman nor infrared", "gruneisen_parameter": null, "slope_cm-1_per_GPa": null, "kinetic_energy_and_motion": "O 90%"}, {"frequency_cm-1": 155, "symmetry": "B1g", "allowed_in": "neither Raman nor infrared", "gruneisen_parameter": null, "slope_cm-1_per_GPa": null, "kinetic_energy_and_motion": "Ca 43%, O 29%, Al 28%"}, {"frequency_cm-1": 188, "symmetry": "E1u", "allowed_in": "infrared", "gruneisen_parameter": null, "slope_cm-1_per_GPa": null, "kinetic_energy_and_motion": "O 56%, Al 44%"}, {"frequency_cm-1": 209, "symmetry": "E2g", "allowed_in": "Raman", "gruneisen_parameter": null, "slope_cm-1_per_GPa": null, "kinetic_energy_and_motion": "O 77%, Al 22%"}, {"frequency_cm-1": 223, "symmetry": "E2u", "allowed_in": "neither Raman nor infrared", "gruneisen_parameter": null, "slope_cm-1_per_GPa": null, "kinetic_energy_and_motion": "O 52%, Al 48%"}, {"frequency_cm-1": 232, "symmetry": "B1g", "allowed_in": "neither Raman nor infrared", "gruneisen_parameter": null, "slope_cm-1_per_GPa": null, "kinetic_energy_and_motion": "Al 62%, O 19%, Ca 19%"}, {"frequency_cm-1": 234, "symmetry": "E1u", "allowed_in": "infrared", "gruneisen_parameter": null, "slope_cm-1_per_GPa": null, "kinetic_energy_and_motion": "O 71%, Al 28%"}, {"frequency_cm-1": 242, "symmetry": "B2g", "allowed_in": "neither Raman nor infrared", "gruneisen_parameter": null, "slope_cm-1_per_GPa": null, "kinetic_energy_and_motion": "Al 72%, O 28%"}, {"frequency_cm-1": 246, "symmetry": "A1u", "allowed_in": "neither Raman nor infrared", "gruneisen_parameter": null, "slope_cm-1_per_GPa": null, "kinetic_energy_and_motion": "Al 75%, O 25%"}, {"frequency_cm-1": 258, "symmetry": "A2g", "allowed_in": "neither Raman nor infrared", "gruneisen_parameter": null, "slope_cm-1_per_GPa": null, "kinetic_energy_and_motion": "Al 62%, O 38%"}, {"frequency_cm-1": 260, "symmetry": "B1u", "allowed_in": "neither Raman nor infrared", "gruneisen_parameter": null, "slope_cm-1_per_GPa": null, "kinetic_energy_and_motion": "Al 65%, O 35%"}, {"frequency_cm-1": 272, "symmetry": "E2u", "allowed_in": "neither Raman nor infrared", "gruneisen_parameter": null, "slope_cm-1_per_GPa": null, "kinetic_energy_and_motion": "Al 66%, O 34%"}, {"frequency_cm-1": 274, "symmetry": "A1g", "allowed_in": "Raman", "gruneisen_parameter": null, "slope_cm-1_per_GPa": null, "kinetic_energy_and_motion": "Al 56%, O 44%"}, {"frequency_cm-1": 274, "symmetry": "E1g", "allowed_in": "Raman", "gruneisen_parameter": null, "slope_cm-1_per_GPa": null, "kinetic_energy_and_motion": "O 57%, Al 43%"}, {"frequency_cm-1": 284, "symmetry": "E2g", "allowed_in": "Raman", "gruneisen_parameter": null, "slope_cm-1_per_GPa": null, "kinetic_energy_and_motion": "O 52%, Al 48%"}, {"frequency_cm-1": 288, "symmetry": "E1u", "allowed_in": "infrared", "gruneisen_parameter": null, "slope_cm-1_per_GPa": null, "kinetic_energy_and_motion": "Al 74%, O 26%"}, {"frequency_cm-1": 318, "symmetry": "A1g", "allowed_in": "Raman", "gruneisen_parameter": null, "slope_cm-1_per_GPa": null, "kinetic_energy_and_motion": "Al 56%, O 44%"}, {"frequency_cm-1": 319, "symmetry": "B1g", "allowed_in": "neither Raman nor infrared", "gruneisen_parameter": null, "slope_cm-1_per_GPa": null, "kinetic_energy_and_motion": "Al 68%, O 31%"}, {"frequency_cm-1": 323, "symmetry": "E2u", "allowed_in": "neither Raman nor infrared", "gruneisen_parameter": null, "slope_cm-1_per_GPa": null, "kinetic_energy_and_motion": "Al 72%, O 28%"}, {"frequency_cm-1": 324, "symmetry": "E2g", "allowed_in": "Raman", "gruneisen_parameter": null, "slope_cm-1_per_GPa": null, "kinetic_energy_and_motion": "Al 67%, O 33%"}, {"frequency_cm-1": 324, "symmetry": "A2u", "allowed_in": "infrared", "gruneisen_parameter": null, "slope_cm-1_per_GPa": null, "kinetic_energy_and_motion": "Al 62%, O 37%"}, {"frequency_cm-1": 325, "symmetry": "E1g", "allowed_in": "Raman", "gruneisen_parameter": null, "slope_cm-1_per_GPa": null, "kinetic_energy_and_motion": "Al 79%, O 21%"}, {"frequency_cm-1": 333, "symmetry": "E1u", "allowed_in": "infrared", "gruneisen_parameter": null, "slope_cm-1_per_GPa": null, "kinetic_energy_and_motion": "Al 61%, O 39%"}, {"frequency_cm-1": 336, "symmetry": "B2g", "allowed_in": "neither Raman nor infrared", "gruneisen_parameter": null, "slope_cm-1_per_GPa": null, "kinetic_energy_and_motion": "O 96%"}, {"frequency_cm-1": 336, "symmetry": "A2g", "allowed_in": "neither Raman nor infrared", "gruneisen_parameter": null, "slope_cm-1_per_GPa": null, "kinetic_energy_and_motion": "O 96%"}, {"frequency_cm-1": 337, "symmetry": "E1g", "allowed_in": "Raman", "gruneisen_parameter": null, "slope_cm-1_per_GPa": null, "kinetic_energy_and_motion": "O 61%, Al 39%"}, {"frequency_cm-1": 338, "symmetry": "E2g", "allowed_in": "Raman", "gruneisen_parameter": null, "slope_cm-1_per_GPa": null, "kinetic_energy_and_motion": "O 58%, Al 42%"}, {"frequency_cm-1": 341, "symmetry": "E1g", "allowed_in": "Raman", "gruneisen_parameter": null, "slope_cm-1_per_GPa": null, "kinetic_energy_and_motion": "O 53%, Al 47%"}, {"frequency_cm-1": 346, "symmetry": "E2g", "allowed_in": "Raman", "gruneisen_parameter": null, "slope_cm-1_per_GPa": null, "kinetic_energy_and_motion": "O 74%, Al 26%"}, {"frequency_cm-1": 347, "symmetry": "E1g", "allowed_in": "Raman", "gruneisen_parameter": null, "slope_cm-1_per_GPa": null, "kinetic_energy_and_motion": "O 65%, Al 35%"}, {"frequency_cm-1": 348, "symmetry": "B2u", "allowed_in": "neither Raman nor infrared", "gruneisen_parameter": null, "slope_cm-1_per_GPa": null, "kinetic_energy_and_motion": "Al 65%, O 35%"}, {"frequency_cm-1": 349, "symmetry": "A2u", "allowed_in": "infrared", "gruneisen_parameter": null, "slope_cm-1_per_GPa": null, "kinetic_energy_and_motion": "Al 67%, O 33%"}, {"frequency_cm-1": 358, "symmetry": "E2u", "allowed_in": "neither Raman nor infrared", "gruneisen_parameter": null, "slope_cm-1_per_GPa": null, "kinetic_energy_and_motion": "Al 57%, O 43%"}, {"frequency_cm-1": 370, "symmetry": "E1u", "allowed_in": "infrared", "gruneisen_parameter": null, "slope_cm-1_per_GPa": null, "kinetic_energy_and_motion": "O 72%, Al 28%"}, {"frequency_cm-1": 375, "symmetry": "E2u", "allowed_in": "neither Raman nor infrared", "gruneisen_parameter": null, "slope_cm-1_per_GPa": null, "kinetic_energy_and_motion": "O 74%, Al 26%"}, {"frequency_cm-1": 389, "symmetry": "B1g", "allowed_in": "neither Raman nor infrared", "gruneisen_parameter": null, "slope_cm-1_per_GPa": null, "kinetic_energy_and_motion": "Al 55%, O 44%"}, {"frequency_cm-1": 392, "symmetry": "E1u", "allowed_in": "infrared", "gruneisen_parameter": null, "slope_cm-1_per_GPa": null, "kinetic_energy_and_motion": "Al 62%, O 38%"}, {"frequency_cm-1": 394, "symmetry": "A1u", "allowed_in": "neither Raman nor infrared", "gruneisen_parameter": null, "slope_cm-1_per_GPa": null, "kinetic_energy_and_motion": "O 99%"}, {"frequency_cm-1": 394, "symmetry": "B1u", "allowed_in": "neither Raman nor infrared", "gruneisen_parameter": null, "slope_cm-1_per_GPa": null, "kinetic_energy_and_motion": "O 99%"}, {"frequency_cm-1": 397, "symmetry": "E2g", "allowed_in": "Raman", "gruneisen_parameter": null, "slope_cm-1_per_GPa": null, "kinetic_energy_and_motion": "Al 54%, O 46%"}, {"frequency_cm-1": 436, "symmetry": "E2u", "allowed_in": "neither Raman nor infrared", "gruneisen_parameter": null, "slope_cm-1_per_GPa": null, "kinetic_energy_and_motion": "Al 69%, O 31%"}, {"frequency_cm-1": 440, "symmetry": "A1g", "allowed_in": "Raman", "gruneisen_parameter": null, "slope_cm-1_per_GPa": null, "kinetic_energy_and_motion": "O 77%, Al 23%"}, {"frequency_cm-1": 444, "symmetry": "B2u", "allowed_in": "neither Raman nor infrared", "gruneisen_parameter": null, "slope_cm-1_per_GPa": null, "kinetic_energy_and_motion": "O 61%, Al 39%"}, {"frequency_cm-1": 446, "symmetry": "B1g", "allowed_in": "neither Raman nor infrared", "gruneisen_parameter": null, "slope_cm-1_per_GPa": null, "kinetic_energy_and_motion": "O 84%, Al 15%"}, {"frequency_cm-1": 446, "symmetry": "A2u", "allowed_in": "infrared", "gruneisen_parameter": null, "slope_cm-1_per_GPa": null, "kinetic_energy_and_motion": "Al 56%, O 44%"}, {"frequency_cm-1": 447, "symmetry": "E1g", "allowed_in": "Raman", "gruneisen_parameter": null, "slope_cm-1_per_GPa": null, "kinetic_energy_and_motion": "O 87%"}, {"frequency_cm-1": 448, "symmetry": "E2u", "allowed_in": "neither Raman nor infrared", "gruneisen_parameter": null, "slope_cm-1_per_GPa": null, "kinetic_energy_and_motion": "O 94%"}, {"frequency_cm-1": 456, "symmetry": "E1u", "allowed_in": "infrared", "gruneisen_parameter": null, "slope_cm-1_per_GPa": null, "kinetic_energy_and_motion": "O 63%, Al 33%"}, {"frequency_cm-1": 456, "symmetry": "E2g", "allowed_in": "Raman", "gruneisen_parameter": null, "slope_cm-1_per_GPa": null, "kinetic_energy_and_motion": "O 64%, Al 32%"}, {"frequency_cm-1": 463, "symmetry": "E1g", "allowed_in": "Raman", "gruneisen_parameter": null, "slope_cm-1_per_GPa": null, "kinetic_energy_and_motion": "O 64%, Al 36%"}, {"frequency_cm-1": 465, "symmetry": "A2u", "allowed_in": "infrared", "gruneisen_parameter": null, "slope_cm-1_per_GPa": null, "kinetic_energy_and_motion": "O 84%, Al 15%"}, {"frequency_cm-1": 468, "symmetry": "E1u", "allowed_in": "infrared", "gruneisen_parameter": null, "slope_cm-1_per_GPa": null, "kinetic_energy_and_motion": "O 56%, Al 43%"}, {"frequency_cm-1": 476, "symmetry": "B2u", "allowed_in": "neither Raman nor infrared", "gruneisen_parameter": null, "slope_cm-1_per_GPa": null, "kinetic_energy_and_motion": "O 67%, Al 33%"}, {"frequency_cm-1": 493, "symmetry": "E2g", "allowed_in": "Raman", "gruneisen_parameter": null, "slope_cm-1_per_GPa": null, "kinetic_energy_and_motion": "O 69%, Al 31%"}, {"frequency_cm-1": 502, "symmetry": "A2u", "allowed_in": "infrared", "gruneisen_parameter": null, "slope_cm-1_per_GPa": null, "kinetic_energy_and_motion": "O 50%, Al 49%"}, {"frequency_cm-1": 516, "symmetry": "E2u", "allowed_in": "neither Raman nor infrared", "gruneisen_parameter": null, "slope_cm-1_per_GPa": null, "kinetic_energy_and_motion": "O 74%, Al 26%; stretches Al–O"}, {"frequency_cm-1": 526, "symmetry": "E1g", "allowed_in": "Raman", "gruneisen_parameter": null, "slope_cm-1_per_GPa": null, "kinetic_energy_and_motion": "O 71%, Al 29%"}, {"frequency_cm-1": 531, "symmetry": "E2g", "allowed_in": "Raman", "gruneisen_parameter": null, "slope_cm-1_per_GPa": null, "kinetic_energy_and_motion": "O 53%, Al 47%; stretches Al–O"}, {"frequency_cm-1": 533, "symmetry": "E1u", "allowed_in": "infrared", "gruneisen_parameter": null, "slope_cm-1_per_GPa": null, "kinetic_energy_and_motion": "Al 51%, O 49%; stretches Al–O"}, {"frequency_cm-1": 540, "symmetry": "A1g", "allowed_in": "Raman", "gruneisen_parameter": null, "slope_cm-1_per_GPa": null, "kinetic_energy_and_motion": "Al 58%, O 42%"}, {"frequency_cm-1": 550, "symmetry": "B2u", "allowed_in": "neither Raman nor infrared", "gruneisen_parameter": null, "slope_cm-1_per_GPa": null, "kinetic_energy_and_motion": "O 51%, Al 49%"}, {"frequency_cm-1": 556, "symmetry": "E1u", "allowed_in": "infrared", "gruneisen_parameter": null, "slope_cm-1_per_GPa": null, "kinetic_energy_and_motion": "O 74%, Al 26%"}, {"frequency_cm-1": 556, "symmetry": "E2u", "allowed_in": "neither Raman nor infrared", "gruneisen_parameter": null, "slope_cm-1_per_GPa": null, "kinetic_energy_and_motion": "O 72%, Al 28%"}, {"frequency_cm-1": 568, "symmetry": "B1g", "allowed_in": "neither Raman nor infrared", "gruneisen_parameter": null, "slope_cm-1_per_GPa": null, "kinetic_energy_and_motion": "O 61%, Al 39%; stretches Al–O"}, {"frequency_cm-1": 577, "symmetry": "A1g", "allowed_in": "Raman", "gruneisen_parameter": null, "slope_cm-1_per_GPa": null, "kinetic_energy_and_motion": "Al 56%, O 44%; stretches Al–O"}, {"frequency_cm-1": 578, "symmetry": "B2u", "allowed_in": "neither Raman nor infrared", "gruneisen_parameter": null, "slope_cm-1_per_GPa": null, "kinetic_energy_and_motion": "Al 65%, O 35%; stretches Al–O"}, {"frequency_cm-1": 586, "symmetry": "A2u", "allowed_in": "infrared", "gruneisen_parameter": null, "slope_cm-1_per_GPa": null, "kinetic_energy_and_motion": "O 74%, Al 25%; stretches Al–O"}, {"frequency_cm-1": 598, "symmetry": "E1u", "allowed_in": "infrared", "gruneisen_parameter": null, "slope_cm-1_per_GPa": null, "kinetic_energy_and_motion": "O 55%, Al 45%; stretches Al–O"}, {"frequency_cm-1": 598, "symmetry": "E2u", "allowed_in": "neither Raman nor infrared", "gruneisen_parameter": null, "slope_cm-1_per_GPa": null, "kinetic_energy_and_motion": "O 54%, Al 46%; stretches Al–O"}, {"frequency_cm-1": 601, "symmetry": "E1g", "allowed_in": "Raman", "gruneisen_parameter": null, "slope_cm-1_per_GPa": null, "kinetic_energy_and_motion": "O 69%, Al 31%; stretches Al–O"}, {"frequency_cm-1": 603, "symmetry": "E2g", "allowed_in": "Raman", "gruneisen_parameter": null, "slope_cm-1_per_GPa": null, "kinetic_energy_and_motion": "O 68%, Al 32%; stretches Al–O"}, {"frequency_cm-1": 613, "symmetry": "E2u", "allowed_in": "neither Raman nor infrared", "gruneisen_parameter": null, "slope_cm-1_per_GPa": null, "kinetic_energy_and_motion": "O 56%, Al 44%"}, {"frequency_cm-1": 617, "symmetry": "E1u", "allowed_in": "infrared", "gruneisen_parameter": null, "slope_cm-1_per_GPa": null, "kinetic_energy_and_motion": "O 54%, Al 46%"}, {"frequency_cm-1": 621, "symmetry": "E1g", "allowed_in": "Raman", "gruneisen_parameter": null, "slope_cm-1_per_GPa": null, "kinetic_energy_and_motion": "O 63%, Al 37%"}, {"frequency_cm-1": 625, "symmetry": "E2g", "allowed_in": "Raman", "gruneisen_parameter": null, "slope_cm-1_per_GPa": null, "kinetic_energy_and_motion": "O 59%, Al 41%"}, {"frequency_cm-1": 638, "symmetry": "B1g", "allowed_in": "neither Raman nor infrared", "gruneisen_parameter": null, "slope_cm-1_per_GPa": null, "kinetic_energy_and_motion": "O 93%"}, {"frequency_cm-1": 640, "symmetry": "B2g", "allowed_in": "neither Raman nor infrared", "gruneisen_parameter": null, "slope_cm-1_per_GPa": null, "kinetic_energy_and_motion": "O 76%, Al 24%; stretches Al–O"}, {"frequency_cm-1": 640, "symmetry": "A1u", "allowed_in": "neither Raman nor infrared", "gruneisen_parameter": null, "slope_cm-1_per_GPa": null, "kinetic_energy_and_motion": "O 76%, Al 24%; stretches Al–O"}, {"frequency_cm-1": 641, "symmetry": "A2g", "allowed_in": "neither Raman nor infrared", "gruneisen_parameter": null, "slope_cm-1_per_GPa": null, "kinetic_energy_and_motion": "O 76%, Al 24%; stretches Al–O"}, {"frequency_cm-1": 641, "symmetry": "B1u", "allowed_in": "neither Raman nor infrared", "gruneisen_parameter": null, "slope_cm-1_per_GPa": null, "kinetic_energy_and_motion": "O 76%, Al 24%; stretches Al–O"}, {"frequency_cm-1": 643, "symmetry": "A1g", "allowed_in": "Raman", "gruneisen_parameter": null, "slope_cm-1_per_GPa": null, "kinetic_energy_and_motion": "O 82%, Al 18%"}, {"frequency_cm-1": 667, "symmetry": "A1g", "allowed_in": "Raman", "gruneisen_parameter": null, "slope_cm-1_per_GPa": null, "kinetic_energy_and_motion": "Al 73%, O 27%; stretches Al–O"}, {"frequency_cm-1": 667, "symmetry": "B2u", "allowed_in": "neither Raman nor infrared", "gruneisen_parameter": null, "slope_cm-1_per_GPa": null, "kinetic_energy_and_motion": "O 54%, Al 46%; stretches Al–O"}, {"frequency_cm-1": 668, "symmetry": "B1g", "allowed_in": "neither Raman nor infrared", "gruneisen_parameter": null, "slope_cm-1_per_GPa": null, "kinetic_energy_and_motion": "O 53%, Al 44%; stretches Al–O"}, {"frequency_cm-1": 678, "symmetry": "A2u", "allowed_in": "infrared", "gruneisen_parameter": null, "slope_cm-1_per_GPa": null, "kinetic_energy_and_motion": "O 61%, Al 39%; stretches Al–O"}, {"frequency_cm-1": 685, "symmetry": "E1g", "allowed_in": "Raman", "gruneisen_parameter": null, "slope_cm-1_per_GPa": null, "kinetic_energy_and_motion": "O 73%, Al 27%; stretches Al–O"}, {"frequency_cm-1": 685, "symmetry": "E2g", "allowed_in": "Raman", "gruneisen_parameter": null, "slope_cm-1_per_GPa": null, "kinetic_energy_and_motion": "O 74%, Al 26%; stretches Al–O"}, {"frequency_cm-1": 688, "symmetry": "B1g", "allowed_in": "neither Raman nor infrared", "gruneisen_parameter": null, "slope_cm-1_per_GPa": null, "kinetic_energy_and_motion": "Al 63%, O 36%; stretches Al–O"}, {"frequency_cm-1": 693, "symmetry": "E2u", "allowed_in": "neither Raman nor infrared", "gruneisen_parameter": null, "slope_cm-1_per_GPa": null, "kinetic_energy_and_motion": "O 80%, Al 20%; stretches Al–O"}, {"frequency_cm-1": 694, "symmetry": "E1g", "allowed_in": "Raman", "gruneisen_parameter": null, "slope_cm-1_per_GPa": null, "kinetic_energy_and_motion": "O 77%, Al 23%; stretches Al–O"}, {"frequency_cm-1": 695, "symmetry": "E1u", "allowed_in": "infrared", "gruneisen_parameter": null, "slope_cm-1_per_GPa": null, "kinetic_energy_and_motion": "O 79%, Al 21%; stretches Al–O"}, {"frequency_cm-1": 697, "symmetry": "E2g", "allowed_in": "Raman", "gruneisen_parameter": null, "slope_cm-1_per_GPa": null, "kinetic_energy_and_motion": "O 75%, Al 25%; stretches Al–O"}, {"frequency_cm-1": 697, "symmetry": "E2u", "allowed_in": "neither Raman nor infrared", "gruneisen_parameter": null, "slope_cm-1_per_GPa": null, "kinetic_energy_and_motion": "O 75%, Al 25%; stretches Al–O"}, {"frequency_cm-1": 698, "symmetry": "B2u", "allowed_in": "neither Raman nor infrared", "gruneisen_parameter": null, "slope_cm-1_per_GPa": null, "kinetic_energy_and_motion": "Al 77%, O 23%"}, {"frequency_cm-1": 699, "symmetry": "E1u", "allowed_in": "infrared", "gruneisen_parameter": null, "slope_cm-1_per_GPa": null, "kinetic_energy_and_motion": "O 75%, Al 25%; stretches Al–O"}, {"frequency_cm-1": 703, "symmetry": "A2u", "allowed_in": "infrared", "gruneisen_parameter": null, "slope_cm-1_per_GPa": null, "kinetic_energy_and_motion": "Al 88%"}, {"frequency_cm-1": 736, "symmetry": "E2g", "allowed_in": "Raman", "gruneisen_parameter": null, "slope_cm-1_per_GPa": null, "kinetic_energy_and_motion": "O 85%, Al 15%; stretches Al–O"}, {"frequency_cm-1": 740, "symmetry": "E1u", "allowed_in": "infrared", "gruneisen_parameter": null, "slope_cm-1_per_GPa": null, "kinetic_energy_and_motion": "O 79%, Al 21%; stretches Al–O"}, {"frequency_cm-1": 741, "symmetry": "E1g", "allowed_in": "Raman", "gruneisen_parameter": null, "slope_cm-1_per_GPa": null, "kinetic_energy_and_motion": "O 86%; stretches Al–O"}, {"frequency_cm-1": 746, "symmetry": "E2u", "allowed_in": "neither Raman nor infrared", "gruneisen_parameter": null, "slope_cm-1_per_GPa": null, "kinetic_energy_and_motion": "O 81%, Al 19%; stretches Al–O"}, {"frequency_cm-1": 758, "symmetry": "A2u", "allowed_in": "infrared", "gruneisen_parameter": null, "slope_cm-1_per_GPa": null, "kinetic_energy_and_motion": "O 68%, Al 31%; stretches Al–O"}, {"frequency_cm-1": 766, "symmetry": "A1g", "allowed_in": "Raman", "gruneisen_parameter": null, "slope_cm-1_per_GPa": null, "kinetic_energy_and_motion": "O 85%, Al 15%; stretches Al–O"}, {"frequency_cm-1": 766, "symmetry": "B1g", "allowed_in": "neither Raman nor infrared", "gruneisen_parameter": null, "slope_cm-1_per_GPa": null, "kinetic_energy_and_motion": "O 85%; stretches Al–O"}, {"frequency_cm-1": 784, "symmetry": "B2u", "allowed_in": "neither Raman nor infrared", "gruneisen_parameter": null, "slope_cm-1_per_GPa": null, "kinetic_energy_and_motion": "O 97%; stretches Al–O"}, {"frequency_cm-1": 784, "symmetry": "A2u", "allowed_in": "infrared", "gruneisen_parameter": null, "slope_cm-1_per_GPa": null, "kinetic_energy_and_motion": "O 97%; stretches Al–O"}, {"frequency_cm-1": 788, "symmetry": "E2g", "allowed_in": "Raman", "gruneisen_parameter": null, "slope_cm-1_per_GPa": null, "kinetic_energy_and_motion": "O 61%, Al 39%; stretches Al–O"}, {"frequency_cm-1": 788, "symmetry": "E1u", "allowed_in": "infrared", "gruneisen_parameter": null, "slope_cm-1_per_GPa": null, "kinetic_energy_and_motion": "O 61%, Al 39%; stretches Al–O"}, {"frequency_cm-1": 805, "symmetry": "A1g", "allowed_in": "Raman", "gruneisen_parameter": null, "slope_cm-1_per_GPa": null, "kinetic_energy_and_motion": "O 92%; stretches Al–O"}, {"frequency_cm-1": 807, "symmetry": "B1g", "allowed_in": "neither Raman nor infrared", "gruneisen_parameter": null, "slope_cm-1_per_GPa": null, "kinetic_energy_and_motion": "O 89%; stretches Al–O"}, {"frequency_cm-1": 832, "symmetry": "B2u", "allowed_in": "neither Raman nor infrared", "gruneisen_parameter": null, "slope_cm-1_per_GPa": null, "kinetic_energy_and_motion": "O 90%; stretches Al–O"}, {"frequency_cm-1": 837, "symmetry": "A1g", "allowed_in": "Raman", "gruneisen_parameter": null, "slope_cm-1_per_GPa": null, "kinetic_energy_and_motion": "O 94%; stretches Al–O"}, {"frequency_cm-1": 846, "symmetry": "A2u", "allowed_in": "infrared", "gruneisen_parameter": null, "slope_cm-1_per_GPa": null, "kinetic_energy_and_motion": "O 75%, Al 25%; stretches Al–O"}, {"frequency_cm-1": 852, "symmetry": "B2u", "allowed_in": "neither Raman nor infrared", "gruneisen_parameter": null, "slope_cm-1_per_GPa": null, "kinetic_energy_and_motion": "O 81%, Al 19%; stretches Al–O"}, {"frequency_cm-1": 872, "symmetry": "B1g", "allowed_in": "neither Raman nor infrared", "gruneisen_parameter": null, "slope_cm-1_per_GPa": null, "kinetic_energy_and_motion": "O 68%, Al 32%; stretches Al–O"}, {"frequency_cm-1": 876, "symmetry": "A1g", "allowed_in": "Raman", "gruneisen_parameter": null, "slope_cm-1_per_GPa": null, "kinetic_energy_and_motion": "O 69%, Al 31%; stretches Al–O"}, {"frequency_cm-1": 891, "symmetry": "B2u", "allowed_in": "neither Raman nor infrared", "gruneisen_parameter": null, "slope_cm-1_per_GPa": null, "kinetic_energy_and_motion": "O 58%, Al 42%; stretches Al–O"}], "bulk_modulus_GPa": 216, "percent_change_of_axes_for_1_percent_of_volume": {"a": 0.29, "c": 0.43}}, "ground_state": {"method": "r²SCAN", "program": "dft", "energy_above_hull_meV_per_atom": 3, "magnetic_order": "none"}, "notes_on_the_results": {"notes": ["An imaginary frequency means that in r²SCAN the crystal would distort along that vibration. Moving the atoms along the vibration at 89i cm⁻¹ would lower the space group to P6_3mc.", "No shift counts as a value, since the structure is unstable as calculated.", "Its harmonic spectrum, by frozen waves, has a mode of 98i cm⁻¹ at M, so the crystal may distort at 0 K, and all of this is for the undistorted structure."]}, "run_times": {"this_property": ["r²SCAN relaxation in a fixed cell, 5 runs (64 atoms, 98 k-points): from 22 s (2 steps) to 75 s (4 steps) on 16 vCPUs (AMD EPYC), summing to 3.4 min.", "r²SCAN DFPT Γ-point phonons with their ground state, 3 runs (64 atoms, 32 k-points): 3.3 to 4.1 min each on 16 vCPUs (AMD EPYC), summing to 11 min.", "Together these used 3.8 vCPU-hours."]}}